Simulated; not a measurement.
{"formula": "Sr3Ca12Mg", "space_group": "P4/mmm", "property": "relaxed structure and formation energy", "method": {"name": "r²SCAN", "program": "dft", "known_error": "On alloys and other crystals with few anions or none in our tests, it missed measured formation enthalpies by 0.05 eV per atom and volumes by 1.5% on average. Its competing phases and elements may have used any of our builds. Put on one zero, their energies agreed within 0.13 meV per atom in nine of ten, but about one magnetic run in fifty ended in another state."}, "notes": ["A learned potential took the relaxation's first steps, and DFT finished it. No distortion of lower symmetry was looked for, except any that an order of spins or orbitals brings, so the crystal may be unstable against one.", "The hull is built from a list of measured and predicted phases of these elements, in the same method. Most of those were relaxed by a learned potential and then loosely by DFT, which in a few left the potential's cell as it was.", "The states at the Fermi level are averaged over about 0.1 eV.", "A label such as Sr1 counts that element's sites, in the structure's order.", "The formation energy is relative to fcc Sr (ferromagnetic in r²SCAN, unlike the real metal; the moments lower that metal by about 8 meV per Sr atom), fcc Ca and hcp Mg.", "Our list of phases has no other structure of this formula, so none was compared."], "structure": {"cell": {"a": 5.652, "c": 21.975}, "sites": [["Sr", "1a", 0, 0, 0], ["Sr", "2g", 0, 0, 0.2617], ["Ca", "1c", 0.5, 0.5, 0], ["Ca", "1d", 0.5, 0.5, 0.5], ["Ca", "2h", 0.5, 0.5, 0.2644], ["Ca", "4i", 0, 0.5, 0.1314], ["Ca", "4i", 0, 0.5, 0.3936], ["Mg", "1b", 0, 0, 0.5]], "relaxed_in": "r²SCAN", "before_relaxation": {"source": "a calculated one from the Alexandria database", "space_group": "P4/mmm", "cell": {"a": 5.569, "c": 22.039}, "sites": [["Sr", "1a", 0, 0, 0], ["Sr", "2g", 0, 0, 0.2597], ["Ca", "1c", 0.5, 0.5, 0], ["Ca", "1d", 0.5, 0.5, 0.5], ["Ca", "2h", 0.5, 0.5, 0.2621], ["Ca", "4i", 0, 0.5, 0.1303], ["Ca", "4i", 0, 0.5, 0.3909], ["Mg", "1b", 0, 0, 0.5]]}}, "values": {"formation_energy_eV_per_atom": 0.015, "energy_above_hull_meV_per_atom": 31, "cohesive_energy_eV_per_atom": 1.99, "band_gap_eV": 0.0, "states_at_fermi_level_per_eV_per_atom": 1.24, "unenhanced_sommerfeld_coefficient_mJ_per_K2_per_mol_of_atoms": 2.93, "density_g_per_cm3": 1.82, "volume_Å3_per_atom": 43.88, "magnetic_order": "none", "dimensions_of_bonding": 3, "is_polar": false, "nearest_neighbours_Å": {"Ca–Ca": 3.67, "Ca–Mg": 3.67, "Sr–Ca": 4.0}, "neighbours": {"Sr1 and Sr2": "12 Ca at 4.00 to 4.05 Å [cuboctahedron]", "Ca1 and Ca3": "4 Sr at 4.00 Å and 8 Ca at 4.00 to 4.07 Å [cuboctahedron]", "Ca2": "8 Ca at 3.67 Å and 4 Mg at 4.00 Å [cuboctahedron]", "Ca4": "8 Ca (4 at 4.00, 2 at 4.04 and 2 at 4.07 Å) and 4 Sr (2 at 4.02 and 2 at 4.04 Å) [cuboctahedron]", "Ca5": "8 Ca (2 at 3.67 and 6 at 4.00 Å), 2 Mg at 3.67 Å and 2 Sr at 4.05 Å [cuboctahedron]", "Mg": "12 Ca (8 at 3.67 and 4 at 4.00 Å) [cuboctahedron]"}, "lowest_mixture_of_other_formulas": [{"formula": "Ca", "share_of_atoms": 0.625}, {"formula": "Sr2Ca", "space_group": "P-3m1", "share_of_atoms": 0.281, "formation_energy_eV_per_atom": -0.01, "structure_is_from": "our own calculations"}, {"formula": "CaMg2", "space_group": "P6_3/mmc", "share_of_atoms": 0.094, "formation_energy_eV_per_atom": -0.131, "structure_is_from": "the Materials Project"}], "energy_above_that_mixture_meV_per_atom": 31}, "notes_on_the_results": {"notes": ["The relaxed crystal is itself among the listed phases, one from Alexandria.", "No lower state came from starting with parallel or opposed spins. The relaxation ended with a net 0.31 μB in its cell of 16 atoms, which counts as only a trace, so the final run had no spin."]}, "run_times": {"relaxation_and_ground_state": ["The learned potential PET-MAD, first guess at the structure, which DFT may not use (16 atoms): 11 s on 4 vCPUs (AMD EPYC).", "r²SCAN single point, 12 runs (16 atoms): from 15 s (50 k-points, light settings) to 88 s (50 k-points, spin-polarised, light settings) on 4 vCPUs (AMD EPYC), summing to 8.8 min.", "r²SCAN single point (16 atoms, 50 k-points, spin-polarised, light settings): 23 s on 16 vCPUs (AMD EPYC).", "r²SCAN relaxation, 3 runs (16 atoms): from 23 s (243 k-points, 3 steps) to 2.0 min (64 k-points, spin-polarised, 8 steps) on 16 vCPUs (AMD EPYC), summing to 4.4 min.", "r²SCAN single point with band energies (16 atoms, 64 k-points, bands at 44 k-points): 17 s on 16 vCPUs (AMD EPYC).", "Together these used 2.0 vCPU-hours."]}}